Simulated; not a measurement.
{"formula": "Nd2GeO5", "space_group": "P2_1/c", "property": "effective masses", "method": {"name": "r²SCAN without spin–orbit coupling or phonons, as the bare bands' conductivity masses, averaged over each edge's carriers at 300 K", "program": "Our DFT code and BoltzTraP2 26.3.1"}, "notes": ["A carrier's mass is the harmonic mean over directions.", "The distance to the next band is the least at one k-point, among the states within 0.1 eV of the edge.", "Real 4f levels, which are left out, can lie within the gap, and then take the place of a band edge.", "The remaining notes are on the crystal's structure and ground state.", "Nd is calculated as trivalent, with its 4f electrons held in the core, so their moment and levels are left out. Its PAW file is pslibrary's, regenerated with an added f projector that was set by agreement with VASP.", "The gap in r²SCAN is usually too narrow, but the 4f levels that are left out, above all Pr's and Tb's, can really lie inside a wide gap, and make the real one narrower still."], "caution": "Some of these results are doubtful; see the notes after them.", "values": {"electron_mass_mₑ": 0.48, "electron_masses_by_direction_mₑ": {"at 18° from the normal to the ab plane": 0.42, "along b": 0.49, "at 18° from a": 0.52}, "electron_density_of_states_mass_mₑ": 0.47, "effective_density_of_conduction_states_at_300_K_per_cm3": 8e+18, "conduction_bottom_at": "Γ", "distance_to_the_next_conduction_band_eV": 0.37, "hole_mass_mₑ": 6.6, "hole_masses_by_direction_mₑ": {"at 7° from c": 3.4, "along b": 7.6, "at 7° from the normal to the bc plane": 36}, "hole_density_of_states_mass_mₑ": 6.1, "effective_density_of_valence_states_at_300_K_per_cm3": 3.8e+20, "valence_top_at": "Γ", "distance_to_the_next_valence_band_eV": 0.0}, "structure": {"cell": {"a": 9.501, "b": 7.269, "c": 7.015, "beta": 106.45}, "sites": [["Nd", "4e", 0.0256, 0.1268, 0.2328], ["Nd", "4e", 0.3759, 0.1378, 0.0656], ["Ge", "4e", 0.3001, 0.5894, 0.0313], ["O", "4e", 0.1103, 0.6329, 0.9919], ["O", "4e", 0.1139, 0.1177, 0.9429], ["O", "4e", 0.2892, 0.081, 0.344], ["O", "4e", 0.3848, 0.0508, 0.7341], ["O", "4e", 0.3943, 0.7128, 0.5154]], "relaxed_in": "r²SCAN", "starting_structure": "a calculated one from the Materials Project"}, "ground_state": {"method": "r²SCAN", "program": "our DFT code", "energy_above_hull_meV_per_atom": 0, "magnetic_order_without_4f_moments": "none"}, "notes_on_the_results": {"notes": ["The remaining notes are on the crystal's structure and ground state.", "Learned potentials relaxed some other structures of this formula and put them higher, and DFT didn't calculate them, so one may still be lower."], "on_the_method": {"known_error": "We have no test on bands as narrow as its holes', whose masses depend strongly on the functional, and whose real carriers often hop as small polarons."}}, "run_times": {"this_property": ["Our DFT code, r²SCAN single point with band energies, 5 runs (32 atoms, 24 k-points): from 26 s (bands at 40 k-points) to 59 s (bands at 320 k-points) on 16 vCPUs, summing to 3.2 min.", "BoltzTraP2, band interpolation and Boltzmann transport (32 atoms, 11 bands, 368 irreducible k-points): 7 s on 4 vCPUs (AMD EPYC).", "Together these used 52 vCPU-minutes."]}}